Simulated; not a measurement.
{"formula": "CuAlBrCl3", "space_group": "P1", "property": "Bader charges", "method": {"name": "r²SCAN+rVV10, with Bader's analysis of the density", "program": "our DFT code", "known_error": "In our tests on over 100 crystals, our DFT code's and VASP's mean charges of an element differed by 0.01 e in the median, and by about 0.3 e at most, in perchlorates, where our DFT code's match a calculation with all the electrons."}, "notes": ["A Bader charge is not an oxidation state: in a salt it's usually smaller, and in an alloy it also counts how the atoms share the space.", "Our own script averages the atoms' charges, and gives any maximum of the density on a bond between two like atoms of a non-metal or metalloid to those atoms.", "The remaining notes are on the crystal's structure and ground state.", "r²SCAN binds monovalent Cu in halides too weakly against divalent Cu and the metal, by 0.3 to 0.5 eV for each Cu atom in our tests against measurement. So it makes the real CuCl, CuBr and CuI unstable, and halides with less Cu too stable.", "r²SCAN+rVV10 puts Cu's and Ag's filled d levels too high, so such a compound's gap is typically 1 to 2 eV too narrow, and can close."], "structure": {"cell": {"a": 5.365, "b": 5.383, "c": 6.292, "alpha": 65.98, "beta": 65.29, "gamma": 90.62}, "sites": [["Cu", "1a", 0, 0, 0], ["Al", "1a", 0.7465, 0.2343, 0.5086], ["Br", "1a", 0.1337, 0.6011, 0.2567], ["Cl", "1a", 0.3998, 0.3553, 0.7489], ["Cl", "1a", 0.6296, 0.1254, 0.2636], ["Cl", "1a", 0.8573, 0.882, 0.747]], "relaxed_in": "r²SCAN+rVV10", "starting_structure": "a calculated one from the Open Quantum Materials Database"}, "values": {"mean_charges_e": {"Cu": 0.63, "Al": 2.43, "Br": -0.71, "Cl": -0.78}, "mean_basin_volumes_Å3": {"Cu": 15.0, "Al": 4.8, "Br": 35.4, "Cl": 30.7}}, "ground_state": {"method": "r²SCAN+rVV10", "program": "our DFT code", "energy_above_hull_meV_per_atom": 37, "magnetic_order": "none"}, "run_times": {"this_property": ["Our DFT code, r²SCAN+rVV10 single point with Bader charges (6 atoms, 294 k-points): 13 s on 16 vCPUs (Intel Xeon)."]}}